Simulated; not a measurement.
{"formula": "RbFeMo2O8", "space_group": "P-3m1", "property": "the optical frequencies, with the atoms that move in each", "method": {"name": "lattice dynamics at Γ, starting from the crystal as relaxed in HSE06", "program": "our DFT code", "as_run": ["Our DFT code calculated the vibrations at Γ by perturbation theory in HSE06, for the relaxed crystal, in its magnetic order and averaged over that order's domains. The force constants come from a coarser k-mesh than usual, on which soft polar vibrations come out too soft."], "in_general": "The harmonic frequencies at the zone centre of the primitive cell are calculated in the ground state's own method and magnetic order, for a metal or an insulator. They leave out the longitudinal shift, anharmonicity and the rest of the zone, so they can't show that a crystal is stable. Against 15 or more crystals' measurements, r²SCAN's and HSE06's highest frequency was typically 2 or 3% off, more if soft. Our DFT code gives the force constants, or VASP the forces on displaced atoms, from which our own scripts take them. The scripts impose the crystal's symmetry and the acoustic sum rule, and find the modes."}, "notes": ["Our DFT code calculated the vibrations at Γ by perturbation theory in HSE06, for the relaxed crystal, in its magnetic order and averaged over that order's domains. The force constants come from a coarser k-mesh than usual, on which soft polar vibrations come out too soft."], "caution": "Some of these results are doubtful; see the notes after them.", "structure": {"cell": {"a": 5.695, "c": 7.702}, "sites": [["Rb", "1a", 0, 0, 0], ["Fe", "1b", 0, 0, 0.5], ["Mo", "2d", "1/3", "2/3", 0.276], ["O", "2d", "1/3", "2/3", 0.0544], ["O", "6i", 0.163, 0.837, 0.3469]], "relaxed_in": "HSE06", "starting_structure": "a calculated one from the Materials Project"}, "values": {"lowest_optical_vibration_at_Γ_in_cm⁻¹": null, "highest_vibration_at_Γ_without_the_longitudinal_shift_in_cm⁻¹": null}, "notes_on_the_results": {"notes": ["This tool's values are printed only as calculated, and are too unsure to count as results. It has a soft vibration that may be polar, which may need a finer k-mesh than is used for a cell of this size.", "Optical vibrations at Γ in cm⁻¹, each with the element that has the largest share of its kinetic energy: 32 (100% O), 40 (×2, 77% O), 53 (×2, 80% Rb), 85 (81% Rb), 136 (100% O), 138 (×2, 96% O), 143 (×2, 67% O), 158 (75% Mo), 226 (×2, 77% Fe), 261 (57% Fe), 303 (×2, 96% O), 346 (×2, 95% O), 353 (×2, 83% O), 368 (95% O), 370 (64% O), 373 (×2, 74% O), 778 (×2, 78% O), 808 (×2, 79% O), 901 (83% O), 986 (81% O), 1002 (97% O), 1012 (100% O). In a polar crystal these are the transverse frequencies.", "Each element's frequency in cm⁻¹, if one of its atoms moved in every primitive cell, all in step, with the other atoms held, as a root mean square over sites and directions: Rb 63, Fe 249, Mo 422 and O 524. The root mean square of all the frequencies at Γ, with the three acoustic ones as zero, is 467 cm⁻¹."]}, "run_times": {"this_calculation": ["Our DFT code, HSE06 DFPT Γ-point phonons with their ground state (24 atoms, 12 k-points, spin-polarised): 73 min on 32 vCPUs (AMD EPYC)."]}}